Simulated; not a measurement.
{"formula": "PdGaO2", "space_group": "R-3m", "property": "plasma frequency and Fermi velocity", "method": {"name": "r²SCAN", "program": "The DFT code and BoltzTraP2 26.3.1", "known_error": "In our tests on 28 metals, its plasma frequencies missed the measured ones by 13% in the median and were mostly too high, most of all in the magnets Fe and FeSn, at 1.7 and 2.6 times the measured."}, "notes": ["BoltzTraP2 interpolated the bands from 512 irreducible k-points. The sums over the Fermi surface are at 300 K, without spin–orbit coupling. The plasma frequency is Drude's, unscreened. All electrons are taken to have one mean free path λ, which isn't calculated. Correlations that make electrons heavier are left out."], "structure": {"cell": {"a": 2.928, "c": 18.221}, "sites": [["Pd", "3a", 0, 0, 0], ["Ga", "3b", 0, 0, 0.5], ["O", "6c", 0, 0, 0.111]], "relaxed_in": "r²SCAN", "starting_structure": "a calculated one from the Alexandria database"}, "values": {"plasma_frequency_eV": 3.86, "rms_fermi_velocity_1e5_m_per_s": 7.43, "resistivity_times_mean_free_path_1e-16_ohm_m2": 24.6, "lowest_plasma_frequency_eV": 1.08, "highest_plasma_frequency_eV": 4.66, "resistivity_times_mean_free_path_along_best_axis_1e-16_ohm_m2": 16.9, "resistivity_times_mean_free_path_along_worst_axis_1e-16_ohm_m2": 315}, "ground_state": {"method": "r²SCAN", "program": "dft", "energy_above_hull_meV_per_atom": 21, "magnetic_order": "none"}, "notes_on_the_results": {"notes": ["The plasma frequency is 4.66 eV in the ab plane and 1.08 along c, with a root mean square of 3.86. On their own k-mesh, these sums have 0.12 states per eV and atom at the Fermi level.", "The resistivity times λ is 16.9 × 10⁻¹⁶ Ω m² in the ab plane and 315 along c, with a harmonic mean of 24.6."]}, "run_times": {"this_property": ["r²SCAN single point with band energies, 3 runs (4 atoms, 1,323 k-points): from 8 s (bands at 198 k-points) to 11 s (bands at 320 k-points) on 4 vCPUs (AMD EPYC), summing to 28 s.", "BoltzTraP2, band interpolation and Boltzmann transport, 2 runs (4 atoms, 2 bands): 4 s (198 irreducible k-points) and 5 s (512 irreducible k-points) on 4 vCPUs (AMD EPYC).", "Together these used 2.5 vCPU-minutes."]}}